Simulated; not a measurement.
{"formula": "BaAg2TiSe3S", "space_group": "P1", "property": "piezoelectric response", "method": {"name": "r²SCAN+rVV10, from the Berry phases and stresses of strained cells, the Born charges and the vibrations at Γ, at 0 K, with the response to a field in r²SCAN", "program": "dft", "known_error": "In our tests of r²SCAN on three crystals like wurtzite, d₃₃ was 2 to 20% from the measured one, and a soft crystal's coefficients, or those whose electrons' and atoms' parts largely cancel, can be much further off."}, "notes": ["The coefficients are the independent ones of one domain, in Voigt's notation, with x along a and y in the plane of a and b. e is for a held strain, and d for a free crystal. Both change sign in the inverted crystal.", "The remaining notes are on the crystal's structure and ground state.", "r²SCAN+rVV10 puts Cu's and Ag's filled d levels too high, so such a compound's gap is typically 0.6 to 1.1 eV too narrow, and can close."], "caution": "The crystal's structure or ground state is in some doubt; see the notes after the results.", "values": {"largest_longitudinal_e_C_per_m2": 0.29, "largest_longitudinal_d_pC_per_N": 10.4, "largest_shear_d_pC_per_N": 28.8, "size_of_hydrostatic_d_pC_per_N": 3.4, "largest_longitudinal_g_mV_m_per_N": 70.6, "largest_thickness_coupling_k2_percent": 0.9, "largest_shear_thickness_coupling_k2_percent": 4.6, "largest_clamped_film_e31f_C_per_m2": 0.49, "largest_harvesting_figure_GPa": 1.7, "e_C_per_m2": {"e11": -0.01, "e12": -0.11, "e13": 0.05, "e14": -0.04, "e15": 0.12, "e16": -0.01, "e21": 0.01, "e22": 0.05, "e23": -0.07, "e24": -0.02, "e25": 0.03, "e26": 0.22, "e31": 0.19, "e32": 0.16, "e33": 0.02, "e34": -0.02, "e35": 0.1, "e36": 0.21}, "d_pC_per_N": {"d11": -0.7, "d12": -3.4, "d13": 2.4, "d14": -2.2, "d15": 6.4, "d16": -1.9, "d21": 3.0, "d22": 2.5, "d23": -5.1, "d24": -5.2, "d25": 0.5, "d26": 19.3, "d31": 5.4, "d32": 3.8, "d33": -6.2, "d34": -5.8, "d35": 3.5, "d36": 18.6}}, "structure": {"cell": {"a": 6.347, "b": 6.48, "c": 6.613, "alpha": 100.71, "beta": 117.88, "gamma": 108.89}, "sites": [["Ag", "1a", 0, 0, 0], ["Ag", "1a", -0.0016, 0.2617, 0.3967], ["Ba", "1a", 0.4506, 0.6721, 0.1869], ["Ti", "1a", 0.5043, 0.1994, 0.7083], ["Se", "1a", 0.0937, 0.8531, 0.358], ["Se", "1a", 0.5107, 0.1739, 0.0706], ["Se", "1a", 0.5063, 0.5663, 0.6892], ["S", "1a", 0.8647, 0.2025, 0.7171]], "relaxed_in": "r²SCAN+rVV10", "starting_structure": "a calculated one from the Open Quantum Materials Database"}, "ground_state": {"method": "r²SCAN+rVV10", "program": "dft", "energy_above_hull_meV_per_atom": 47, "magnetic_order": "none"}, "notes_on_the_results": {"notes": ["Elastic constants, with the atoms free and no field: C₁₁ = 68.0, C₁₂ = 28.0, C₁₃ = 38.9, C₂₂ = 51.5, C₂₃ = 30.4, C₃₃ = 59.9, C₄₄ = 17.4, C₅₅ = 19.4 and C₆₆ = 13.2 GPa, among others.", "The longitudinal e is largest in size along (x, y, z) = (0.65, 0.52, 0.55), at +0.29 C/m². Of that, +0.23 comes from the electrons with the atoms held, and +0.06 from the atoms' shifts, to which the vibration at 415 cm⁻¹ (54% S and 45% Ti, by kinetic energy) gives +0.09.", "A plate's most nearly longitudinal thickness vibration has a coupling k² of up to 0.9%, with the plate's normal along (x, y, z) = (0.58, 0.64, 0.50). Along it, the static permittivity with the cell held is 14.3, and the stiffness against stretching is 67 GPa. A shear thickness vibration's k² is up to 4.6%, with the normal along (x, y, z) = (0.27, 0.80, 0.54). Its motion is along (x, y, z) = (−0.60, −0.29, 0.75), with an e of 0.24 C/m² in size and a stiffness at zero field of 9.4 GPa. The static permittivity along that normal is 14.8.", "In a film that its substrate holds in the plane, the transverse coefficient e₃₁,f, which is the charge on its faces for a stretch in the plane, is up to 0.49 C/m² in size, with the film's normal along (x, y, z) = (−0.39, 0.47, 0.79). With that normal, e₃₁,f is +0.49 C/m² for a stretch along (x, y, z) = (0.72, 0.69, −0.05), against +0.02 for one across that. Of the +0.49, +0.04 comes from the electrons with the atoms held, and +0.45 from the atoms' shifts. The harvesting figure e₃₁,f²/ε is up to 1.7 GPa, with the normal along (x, y, z) = (−0.36, 0.40, 0.84), where e₃₁,f is 0.48 C/m² in size and the film's relative permittivity is 15.7.", "In size, the largest longitudinal d is 10.4 pC/N, along (x, y, z) = (−0.28, 0.48, 0.83). The largest voltage coefficient g of a plate with electrodes on its faces, which is d over the free crystal's permittivity, both along its normal, is 70.6 mV m/N, along (x, y, z) = (−0.24, 0.42, 0.87). The largest shear coefficient of any cut is 28.8 pC/N in size, with the field along (x, y, z) = (0.17, 0.81, 0.56), and the shear in a plane that contains the field. The hydrostatic coefficient, which is the polarisation that an equal pressure on all sides gives, is 3.4 pC/N in size.", "The remaining notes are on the crystal's structure and ground state.", "The crystal's relaxation moved far from the starting structure."]}, "run_times": {"this_property": ["r²SCAN+rVV10 finite-difference Γ-point phonons with their ground state (8 atoms, 6×6×6 k-mesh): 5.0 min on 16 vCPUs (AMD EPYC).", "r²SCAN DFPT permittivity and Born charges with their ground state (8 atoms, 6×6×6 k-mesh, further k-points of its own for the field's response): 2.6 min on 16 vCPUs (Intel Xeon).", "r²SCAN+rVV10 single point with Berry-phase polarisation, 13 runs (8 atoms, 7×7×7 k-mesh): 16 to 77 s each on 16 vCPUs, summing to 7.3 min.", "Together these used 4.0 vCPU-hours."]}}